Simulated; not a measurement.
{"formula": "Cu2CdSiTe2S2", "space_group": "C2", "property": "phonon spectrum", "method": {"name": "harmonic phonons by finite displacements in r²SCAN", "program": "The DFT code for the forces and phonopy 4.13 for the interpolation, with our own scripts for the force constants and sums", "known_error": "In our tests of r²SCAN on insulators without moments, the highest optical frequency at Γ, without any longitudinal shift, was typically 1.3% from the measured one (91 crystals) and the entropy at 298 K 1.2% (62), with nine in ten within about 6 and 4%, but one soft polar mode was 30% too low."}, "notes": ["The force constants are from frozen waves at 6 distinct wavevectors, on a superlattice that is at least 11 Å across.", "The LO–TO splitting is from Born charges and ε∞ found by perturbation theory with r²SCAN.", "The optical frequencies at Γ are without the shift of the longitudinal modes.", "The sums over the modes are given whether or not the crystal survives to each temperature, and leave out anharmonicity and thermal expansion.", "An instability between the calculated wavevectors could be missed, as could a weak one to a uniform strain.", "The Debye temperature is that of a Debye spectrum with the same mean frequency, and can lie far from the usual one, which rests on the sound waves.", "The dispersion's lines are in the reciprocal axes of the conventional cell, and run from Γ up to the wave that doubles the primitive cell. A point with * is interpolated, which is least sure for the lowest branches, and can make a real mode imaginary. At ζ = 0 the longitudinal modes have their shift for that direction.", "Wavevectors q are in the reciprocal axes of the conventional cell.", "The values leave out spin–orbit coupling.", "The remaining notes are on the crystal's structure and ground state.", "r²SCAN puts Cu's and Ag's filled d levels too high, so such a compound's gap is typically 0.6 to 1.1 eV too narrow, and can close."], "structure": {"cell": {"a": 12.281, "b": 5.805, "c": 5.792, "beta": 115.89}, "sites": [["Cu", "4c", 0.25, 0, 0.3014], ["Cd", "2a", 0, 0.4802, 0], ["Si", "2b", 0, 0.0436, 0.5], ["Te", "4c", 0.1387, 0.7884, 0.8628], ["S", "4c", 0.126, 0.2372, 0.4034]], "relaxed_in": "r²SCAN", "starting_structure": "a calculated one from the Open Quantum Materials Database"}, "values": {"has_imaginary_modes": false, "highest_frequency_cm-1": 482, "optical_frequencies_at_gamma_cm-1": [53, 54, 74, 77, 98, 101, 125, 140, 145, 150, 155, 156, 197, 242, 250, 263, 267, 278, 360, 413, 464], "highest_longitudinal_frequency_at_gamma_cm-1": 482, "frequencies_at_zone_boundary_cm-1": {"q = (1, 0, 1/2)": [43, 47, 59, 69, 71, 75, 88, 89, 121, 122, 138, 140, 150, 151, 154, 188, 250, 260, 261, 267, 270, 362, 424, 472], "q = (1/2, 1/2, 1/2)": [45, 47, 48, 54, 55, 68, 82, 89, 123, 128, 132, 148, 151, 155, 159, 189, 245, 256, 263, 264, 279, 368, 424, 474], "q = (1/2, 1/2, 0)": [45, 52, 61, 63, 64, 82, 89, 94, 110, 125, 126, 144, 145, 154, 160, 191, 245, 257, 261, 266, 278, 361, 429, 466], "q = (0, 0, 1/2)": [46, 52, 61, 62, 70, 83, 87, 96, 107, 117, 136, 138, 146, 147, 161, 197, 249, 254, 258, 264, 280, 375, 421, 463], "q = (1, 0, 0)": [46, 48, 53, 55, 66, 69, 84, 86, 111, 124, 141, 146, 150, 151, 161, 188, 248, 257, 262, 263, 273, 370, 422, 479]}, "dispersion_cm-1": {"(ζ, 0, 0)": {"ζ = 0": [0, 0, 0, 53, 54, 74, 78, 98, 102, 127, 140, 148, 150, 156, 156, 197, 242, 250, 266, 267, 278, 366, 413, 475], "ζ = 1/4*": [12, 21, 29, 53, 55, 73, 77, 97, 101, 127, 141, 147, 150, 154, 158, 196, 243, 251, 266, 266, 277, 366, 414, 476], "ζ = 1/2*": [28, 36, 50, 53, 59, 71, 78, 93, 101, 127, 143, 146, 149, 153, 159, 193, 245, 255, 263, 265, 276, 368, 417, 477], "ζ = 3/4*": [41, 46, 53, 55, 66, 69, 82, 89, 105, 126, 142, 146, 149, 152, 160, 190, 247, 258, 261, 264, 274, 369, 420, 479], "ζ = 1": [46, 48, 53, 55, 66, 69, 84, 86, 111, 124, 141, 146, 150, 151, 161, 188, 248, 257, 262, 263, 273, 370, 422, 479]}, "(0, ζ, 0)": {"ζ = 0": [0, 0, 0, 54, 54, 75, 77, 98, 101, 125, 145, 145, 153, 155, 156, 197, 245, 250, 263, 268, 281, 360, 431, 464], "ζ = 1/4*": [33, 34, 53, 54, 60, 76, 80, 96, 99, 125, 138, 145, 152, 155, 158, 195, 245, 252, 262, 268, 281, 360, 431, 463], "ζ = 1/2*": [43, 56, 59, 60, 68, 83, 91, 93, 106, 124, 127, 144, 146, 155, 159, 191, 245, 257, 261, 266, 278, 361, 431, 465], "ζ = 3/4*": [47, 54, 58, 61, 65, 73, 88, 88, 114, 124, 135, 147, 147, 151, 160, 189, 247, 258, 262, 263, 275, 367, 426, 473], "ζ = 1": [46, 48, 53, 55, 66, 69, 84, 86, 111, 124, 141, 146, 150, 151, 161, 188, 248, 257, 262, 263, 273, 370, 422, 479]}, "(0, 0, ζ)": {"ζ = 0": [0, 0, 0, 53, 54, 74, 77, 98, 101, 126, 140, 149, 150, 155, 156, 197, 242, 253, 267, 267, 278, 377, 413, 465], "ζ = 1/8*": [16, 20, 32, 54, 56, 74, 77, 97, 101, 127, 139, 147, 149, 155, 158, 197, 244, 253, 265, 266, 279, 377, 414, 464], "ζ = 1/4*": [30, 39, 55, 58, 64, 73, 77, 95, 99, 127, 138, 144, 146, 153, 159, 197, 247, 254, 262, 265, 279, 376, 417, 464], "ζ = 3/8*": [41, 52, 55, 62, 72, 78, 86, 96, 98, 125, 136, 140, 145, 150, 160, 197, 249, 254, 259, 264, 280, 376, 420, 464], "ζ = 1/2": [46, 52, 61, 62, 70, 83, 87, 96, 107, 117, 136, 138, 146, 147, 161, 197, 249, 254, 258, 264, 280, 375, 421, 463]}}, "density_of_states": {"bin_width_cm-1": 25, "percent_of_modes": [0, 7, 16, 11, 5, 15, 9, 4, 0, 4, 13, 3, 0, 0, 4, 0, 3, 1, 4, 0]}, "mean_frequency_cm-1": 177, "mean_frequency_by_element_cm-1": {"Cu": 112, "Cd": 94, "Si": 340, "Te": 118, "S": 261}, "debye_temperature_of_the_mean_frequency_K": 340, "widest_gap_cm-1": 79, "branch_groups": [{"branches": 15, "range_cm-1": [0, 161], "kinetic_energy_percent": {"Te": 37, "Cu": 37, "Cd": 19}}, {"branches": 1, "range_cm-1": [188, 197], "kinetic_energy_percent": {"S": 46, "Si": 25, "Cu": 18}}, {"branches": 5, "range_cm-1": [242, 281], "kinetic_energy_percent": {"S": 79}}, {"branches": 1, "range_cm-1": [360, 377], "kinetic_energy_percent": {"Si": 85}}, {"branches": 1, "range_cm-1": [413, 432], "kinetic_energy_percent": {"Si": 57, "S": 41}}, {"branches": 1, "range_cm-1": [463, 482], "kinetic_energy_percent": {"Si": 61, "S": 38}}], "zero_point_energy_meV_per_atom": 32.9, "vibrational_free_energy_meV_per_atom": {"50 K": 32, "100 K": 27, "200 K": 5, "298 K": -27, "600 K": -167, "1000 K": -412}, "vibrational_entropy_J_per_K_mol_atoms": {"50 K": 5.5, "100 K": 13.9, "200 K": 26.8, "298 K": 35.7, "600 K": 52.3, "1000 K": 64.9}, "isochoric_heat_capacity_J_per_K_mol_atoms": {"50 K": 8.8, "100 K": 15.6, "200 K": 21.2, "298 K": 23.0, "600 K": 24.4, "1000 K": 24.8}, "isochoric_specific_heat_at_298_K_J_per_g_K": 0.314, "mean_on_site_force_constant_N_per_m": {"Cu": 57, "Cd": 79, "Si": 215, "Te": 132, "S": 146}, "rms_displacement_along_one_axis_at_298_K_Å": {"Cu": 0.132, "Cd": 0.128, "Si": 0.093, "Te": 0.101, "S": 0.101}, "rms_displacement_along_one_axis_at_0_K_Å": {"Cu": 0.054, "Cd": 0.046, "Si": 0.049, "Te": 0.039, "S": 0.051}, "rms_displacement_by_axis_at_298_K_Å": {"Cu": {"a": 0.132, "b": 0.132, "c": 0.131}, "Cd": {"a": 0.134, "b": 0.124, "c": 0.124}, "Si": {"a": 0.092, "b": 0.095, "c": 0.094}, "Te": {"a": 0.106, "b": 0.103, "c": 0.1}, "S": {"a": 0.096, "b": 0.103, "c": 0.101}}}, "ground_state": {"method": "r²SCAN", "program": "dft", "energy_above_hull_meV_per_atom": 58, "magnetic_order": "none"}, "notes_on_the_results": {"notes": ["The zone's boundary is listed only where a wave doubles the cell. The softest mode there has 52% of its kinetic energy on Cd and 32% on Te. Cd moves furthest."]}, "run_times": {"this_property": ["r²SCAN single point (8 atoms, 288 k-points): 45 s on 4 vCPUs (AMD EPYC).", "r²SCAN single point, 113 runs: from 14 s (8 atoms, 288 k-points) to 57 s (16 atoms, 144 k-points) on 16 vCPUs (AMD EPYC), summing to 56 min.", "r²SCAN DFPT permittivity and Born charges with their ground state (8 atoms, 135 k-points, 476-point k-mesh for the density and further k-points of its own for the field's response): 1.8 min on 16 vCPUs (AMD EPYC).", "phonopy, phonon spectrum and thermal properties from given force constants (8 atoms): 4 s on 4 vCPUs (AMD EPYC).", "phonopy, phonon density of states from given force constants (8 atoms): 2 s on 4 vCPUs (AMD EPYC).", "phonopy, phonon dispersion from given force constants (8 atoms): 2 s on 4 vCPUs (AMD EPYC).", "Together these used 16 vCPU-hours."]}}